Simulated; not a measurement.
{"formula": "V2MnRu", "space_group": "Fm-3m", "property": "magnetocrystalline anisotropy and orbital moments", "method": {"name": "r²SCAN with spin–orbit coupling, by second variation with a local stand-in for r²SCAN's exchange–correlation kernel in the spins' response", "program": "dft", "known_error": "We haven't tested its orbital moments against measurements."}, "notes": ["In the calculated order, spins are opposed in all of the Mn–V pairs at 2.59 Å and in none of the V–V pairs at 2.99 Å. The real crystal's pattern can be another.", "Orbital moments are means over a site's atoms, within atomic spheres, in second variation, and positive where parallel to the atom's spin.", "The finest k-mesh has 729 points, with 43 empty bands and a smearing of 0.1 eV.", "The remaining notes are on the crystal's structure and ground state.", "r²SCAN can give a metal moments that are too large, or that the real one lacks, and can choose the wrong order."], "structure": {"cell": {"a": 5.989}, "sites": [["V", "8c", 0.25, 0.25, 0.25], ["Mn", "4a", 0, 0, 0], ["Ru", "4b", 0.5, 0.5, 0.5]], "relaxed_in": "r²SCAN", "starting_structure": "a calculated one from the Alexandria database"}, "values": {"anisotropy_constant_MJ_per_m3": null, "orbital_moments_μB": {"spins along a": {"V": -0.021, "Mn": 0.009, "Ru": 0.027}}}, "ground_state": {"method": "r²SCAN", "program": "dft", "energy_above_hull_meV_per_atom": 48, "magnetic_order": "ferrimagnetic"}, "notes_on_the_results": {"notes": ["Spin–orbit coupling is added to the collinear state by second variation. In r²SCAN the spin moments within atomic spheres are V −1.49, Mn 2.90, Ru 0.60 μB.", "The crystal and its order are cubic, so to second order in the coupling no direction is favoured. The fourth-order constant that is left isn't calculated. In a metal it is usually some hundredths of a MJ/m³, but can be much more where an atom has a large orbital moment.", "The remaining notes are on the crystal's structure and ground state.", "Another structure of this formula, one from OQMD in space group P4/mmm, lies 14 meV per atom below the crystal."]}, "run_times": {"this_property": ["r²SCAN single point with force-theorem magnetic anisotropy (4 atoms, 9×9×9 k-mesh, spin-polarised): 22 s on 4 vCPUs (Intel Xeon)."]}}